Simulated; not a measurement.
{"series": "Knocking Hf, kicked with any ligands of its own, off amorphous HfO₂ with 6.7 OH per nm², along the normal, after a modification (OH replaced by Cl)", "what_changes": "the coverage, and with it the site", "about": "These values are gathered from the members' own records, and the series may have further members that aren't given here. A pair of members is compared in the methods that have both. The methods disagree on it if two put it in opposite orders, each by more than any stated margin, and it's otherwise too close to tell if one is within that margin. Signs are counted likewise. A percentage is null where the mean size is within the margin. Agreement between methods doesn't show that they're right.", "quantities": [{"quantity": "the least kick that takes it off, in eV", "methods_and_checks": ["Molecular dynamics in r²SCAN in VASP, on few k-points, with each threshold found to within 3%. Where surfaces are compared, each has one site, chosen for its few bonds to the host, and beside a foreign atom if any is. It needn't be the easiest site. A group's atoms all get the same velocity, and the threshold for a recoil of just one of them could be quite different. A sample was searched again in other functionals. Three thresholds in r²SCAN were checked against electron-beam damage. A threshold's largest part is the energy to free an atom, which was checked by 24 elements' cohesive energies, without zero-point or spin–orbit terms. In r²SCAN those are a mean of 0.36 eV (6%) off, and the differences between elements 0.51 eV (25%), of which 94% have the right sign. The three thresholds meet the marks that were set beforehand, and those differences miss theirs, of 20%. Neither check has a surface of this sort, so it's unchecked."], "members": [{"member": "none: Hf(OH) from atom 70, with 5 bonds to O", "note": "HfO(OH)₂ leaves. Its own record lists doubts.", "r²SCAN": 16.1}, {"member": "1 in the cell, or 0.8 per nm²: HfCl from atom 63, with 6 bonds to O", "note": "HfCl(OH)₃ leaves. After a weaker kick it comes back while moving fast sideways, and might then bounce off. Its own record lists doubts.", "r²SCAN": 9.57}, {"member": "2 in the cell, or 1.7 per nm²: Hf from atom 82, with 7 bonds to Cl and O", "note": "HfCl(OH)₃ leaves. Its own record lists doubts.", "r²SCAN": 12.3}, {"member": "4 in the cell, or 3.3 per nm²: Hf from atom 80, with 7 bonds to Cl and O", "note": "HfCl₂(OH)₂ leaves. Its own record lists doubts."}, {"member": "6 in the cell, or 5.0 per nm²: HfCl from atom 63, with 5 bonds to Cl and O", "note": "HfClO(OH) leaves. Its own record lists doubts.", "r²SCAN": 12.6}, {"member": "8 in the cell, or 6.7 per nm²: HfCl from atom 63, with 5 bonds to Cl and O", "note": "HfCl₂O leaves. Its own record lists doubts.", "r²SCAN": 15.0}]}, {"quantity": "the frozen removal energy, in eV", "methods_and_checks": ["In VASP, on few k-points. The energy to take the kicked atoms far away with every atom frozen, theirs and the slab's, as single points on the r²SCAN structure. The slab and the free atoms are each neutral, and each the lowest that a few starting spins led to. The other methods start from r²SCAN's electronic states, and only rVV10 has long-range dispersion. Nothing relaxes, so it's more than a desorption energy. It can't be measured."], "members": [{"member": "none: Hf(OH) from atom 70, with 5 bonds to O", "note": "Its own record lists doubts.", "r²SCAN": 19.89, "r²SCAN+rVV10": 20.29, "PBEsol": 19.57, "RPBE": 17.47, "HSE06": 19.91}, {"member": "1 in the cell, or 0.8 per nm²: HfCl from atom 63, with 6 bonds to O", "note": "Its own record lists doubts.", "r²SCAN": 20.82, "r²SCAN+rVV10": 21.17, "PBEsol": 20.64, "RPBE": 18.32, "HSE06": 20.87}, {"member": "2 in the cell, or 1.7 per nm²: Hf from atom 82, with 7 bonds to Cl and O", "note": "Its own record lists doubts.", "r²SCAN": 24.89, "r²SCAN+rVV10": 25.2, "PBEsol": 24.7, "RPBE": 22.27, "HSE06": 25.17}, {"member": "4 in the cell, or 3.3 per nm²: Hf from atom 80, with 7 bonds to Cl and O", "note": "Its own record lists doubts.", "r²SCAN": 24.22, "r²SCAN+rVV10": 24.53, "PBEsol": 23.99, "RPBE": 21.65, "HSE06": 24.44}, {"member": "6 in the cell, or 5.0 per nm²: HfCl from atom 63, with 5 bonds to Cl and O", "note": "Its own record lists doubts.", "r²SCAN": 18.92, "r²SCAN+rVV10": 19.23, "PBEsol": 18.92, "RPBE": 16.99, "HSE06": 18.75}, {"member": "8 in the cell, or 6.7 per nm²: HfCl from atom 63, with 5 bonds to Cl and O", "note": "Its own record lists doubts.", "r²SCAN": 17.8, "r²SCAN+rVV10": 18.1, "PBEsol": 17.88, "RPBE": 15.93, "HSE06": 17.73}], "agreement": {"margin": 0.1, "all methods": {"on_each_member's_sign": {"agree": 6, "disagree": 0}, "on_each_pair's_order": {"agree": 15, "disagree": 0}}, "r²SCAN+rVV10 against r²SCAN": {"on_each_member's_sign": {"agree": 6, "disagree": 0}, "on_each_pair's_order": {"agree": 15, "disagree": 0}, "mean_difference": 0.33, "mean_absolute_difference_as_percent_of_the_mean_size": 1.6, "mean_absolute_difference_in_changes_between_members_as_percent_of_their_mean_size": 1.2}, "PBEsol against r²SCAN": {"on_each_member's_sign": {"agree": 6, "disagree": 0}, "on_each_pair's_order": {"agree": 15, "disagree": 0}, "mean_difference": -0.14, "mean_absolute_difference_as_percent_of_the_mean_size": 0.8, "mean_absolute_difference_in_changes_between_members_as_percent_of_their_mean_size": 5.2}, "RPBE against r²SCAN": {"on_each_member's_sign": {"agree": 6, "disagree": 0}, "on_each_pair's_order": {"agree": 15, "disagree": 0}, "mean_difference": -2.32, "mean_absolute_difference_as_percent_of_the_mean_size": 11.0, "mean_absolute_difference_in_changes_between_members_as_percent_of_their_mean_size": 11.0}, "HSE06 against r²SCAN": {"on_each_member's_sign": {"agree": 6, "disagree": 0}, "on_each_pair's_order": {"agree": 15, "disagree": 0}, "mean_difference": 0.055, "mean_absolute_difference_as_percent_of_the_mean_size": 0.6, "mean_absolute_difference_in_changes_between_members_as_percent_of_their_mean_size": 6.0}}}]}